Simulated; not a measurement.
{"formula": "CaLa2Rh4Sn3", "space_group": "P-4m2", "property": "Mössbauer parameters", "of": {"nucleus": "119Sn"}, "method": {"name": "r²SCAN", "program": "dft", "known_error": "In our tests its isomer shifts missed 27 measured ones by 0.12 mm/s on average, and its splittings were typically a quarter off, and too large for tin(II)."}, "notes": ["The parameters are for atoms at rest. Velocities are for the γ ray of 23.87 keV. The splitting has the sign of eQVzz, for the excited level's tabulated quadrupole moment Q of −132 mb (Stone, IAEA, INDC(NDS)-0833, 2021). A site's number counts its element's sites in the structure's order.", "The isomer shift is against CaSnO₃ or SnO₂, from the density at the nucleus by a straight line that is fitted to the measured shifts of 27 sites. How well it ranks similar crystals hasn't been tested.", "Spin–orbit coupling is left out, which can move the gradients at and beside Sn. In our tests it moved some heavy elements' by next to nothing, and Bi's in Bi₂Se₃ by over half."], "structure": {"cell": {"a": 4.42, "c": 11.434}, "sites": [["Ca", "1a", 0, 0, 0], ["La", "2g", 0, 0.5, 0.262], ["Rh", "1c", 0.5, 0.5, 0.5], ["Rh", "1d", 0, 0, 0.5], ["Rh", "2g", 0, 0.5, 0.8518], ["Sn", "1b", 0.5, 0.5, 0], ["Sn", "2g", 0, 0.5, 0.6232]], "relaxed_in": "r²SCAN", "starting_structure": "a calculated one from the Alexandria database"}, "values": {"sites": {"Sn1": {"isomer_shift_mm_per_s": 1.73, "quadrupole_splitting_mm_per_s": -0.05, "Vzz_1e21_V_per_m2": 0.65, "asymmetry": 0, "Vzz_axis": "along c"}, "Sn2": {"isomer_shift_mm_per_s": 1.66, "quadrupole_splitting_mm_per_s": 0.51, "Vzz_1e21_V_per_m2": -6.09, "asymmetry": 0.1, "Vzz_axis": "along c (towards a neighbouring Rh)"}}, "mean_isomer_shift_mm_per_s": 1.69}, "ground_state": {"method": "r²SCAN", "program": "dft", "energy_above_hull_meV_per_atom": 66, "magnetic_order": "none"}, "notes_on_the_results": {"notes": ["By Löwdin's projections, Sn1's valence shell holds 1.36 s and 2.96 p electrons, of which the p orbital along the axis of Vzz holds 0.99 electrons, and the two across it 0.98 each on average; Sn2's valence shell holds 1.33 s and 2.82 p electrons, of which the p orbital along the axis of Vzz holds 0.97 electrons, and the two across it 0.92 each on average. These counts move charge from anions to cations, so they compare only between sites with like neighbours, and to about 0.03 electron. In our tests an imbalance of under 0.2 electron followed the gradient poorly. In a few test crystals an s electron was worth about +3.6 mm/s of shift, and a p electron −0.4."]}, "run_times": {"this_property": ["r²SCAN single point with electric field gradients (10 atoms, 1,690 k-points): 37 s on 16 vCPUs (Intel Xeon).", "r²SCAN single point with electric field gradients (10 atoms, 800 k-points): 57 s on 4 vCPUs (AMD EPYC).", "r²SCAN single point (10 atoms, 384 k-points): 41 s on 4 vCPUs (AMD EPYC).", "Together these used 16 vCPU-minutes."]}}